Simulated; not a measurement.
{"step": "NH2* + O* → NH* + OH*", "face": "D0₂₃-ZrAl₃(110)", "about": "Part of a network of reactions for the thermal atomic layer deposition of ZrAl3 on itself. The slab was cut from the crystal at rev-vdW-DF2's lattice (a = 4.007, c = 17.296 Å), and is 8.6 Å thick, with its lowest 57% of atoms held and Al outermost. In rev-vdW-DF2 it had the lowest surface energy of 26 endings of 5 low-index faces that aren't polar, each in its smallest cell, at chemical potentials midway between those of the film's equilibria with its two neighbouring solids. In rev-vdW-DF2's tests of this slab with Cl, CO and an adatom, a finer k-mesh than the energies' moved an energy of adsorption by up to 0.03 eV (1.9%), a wider cell (where the site was the same) by 0.01 eV (0.7%), and more held layers by 0.05 eV (3.6%), where the percentages are of those energies' mean size. The film is taken to be this form of the crystal, though it may grow in another, or be amorphous.", "method": "Plane-wave PAW DFT in our DFT code. rev-vdW-DF2 made the structures and vibrations, from starts that learned potentials proposed, and r²SCAN+rVV10, optB88-vdW and RPBE are single points on those structures. optB88-vdW is close kin to rev-vdW-DF2, so their agreement shows little, and RPBE has no dispersion, so it binds large fragments too weakly. A star marks what is adsorbed. Each fragment is alone in its cell on a clean face, where a film that grows is crowded and rough. Energies are electronic, with no zero-point energy unless they say so. The slab is Al66Zr18, with its lowest 48 atoms held, in a cell of 1.47 nm² by 25 Å, with a dipole correction. Its k-mesh is 2×2 shifted for structures and 3×3 shifted for energies, which are extrapolated from a Gaussian smearing of 0.2 eV. Each energy had a search for lower electronic states. rev-vdW-DF2's also tested for a magnet, and the other methods have spin only where it found one. Wavenumbers are with the slab held still, so by the reduced mass the stretch of a bond to one of its atoms is too low, by up to about half where that atom is much the lighter. Reactants and products are each at their lowest found, and apart, from runs that aren't among those timed here. Atoms count as bonded within 1.22 times the sum of their covalent radii plus 0.1 Å, and hollows of different stacking aren't told apart.", "search": "The learned potential PET-MAD began 18 scans and 40 guesses with the bonds half made, and refined the lowest, which it also tried at 24 other places. Another learned potential climbed from 32 copies of the lowest tops. DFT tried 2 of the lowest paths, and a lower one may exist. Moves between sites and conformers are taken to be faster than the step. One calculator jumped between all these structures, which is the likely cause of any warning on its trajectory's energy.", "known_errors": ["Against 15 barriers of small molecules on Ru, Rh, Ir and NiAl, derived from measurements (three are those of functionals that match molecular beams, one of them RPBE), the mean absolute error was 0.41 eV (46% of the mean size) in rev-vdW-DF2, 0.50 (55%) in r²SCAN+rVV10, 0.35 (39%) in optB88-vdW and 0.16 (18%) in RPBE. On average rev-vdW-DF2 put the 7 from the gas 0.56 eV (77%) too low, the 5 splittings on the surface 0.29 eV (31%) too low and the 3 recombinations 0.28 eV (22%) too high. In rev-vdW-DF2, 29 differences between them of over 0.2 eV (0.87 on average) were 58% off, and 86% had the right sign. So rev-vdW-DF2 missed our pass mark (0.2 eV and 25%, with differences under 50% off and 85% right in sign). RPBE met it. Trends between faces are barely tested. No measured case had a halogen, a precursor or a large ligand, or was on Mo or a silicide.", "A random 162 steps were searched again on PET-MAD alone, about three times as hard and from another seed. In rev-vdW-DF2 its top was over 0.1 eV lower (about 14% of a typical barrier) in 24, and that much higher in 11. Only 10 of the lower ones were converged saddles that lead to the products, and those were at most 0.5 eV lower.", "As a test of the program alone, VASP made r²SCAN+rVV10 single points on the same structures for 1099 steps of smaller fragments without spin. Its barriers differed from our DFT code's by a mean 0.004 eV (0.6% of their mean size), and by at most 0.03."], "outcome": "The top is a saddle that was converged on DFT's forces, with a negative curvature along its mode. DFT relaxations from its two sides gave the structures before and after it. Those could stop at 0.05 eV/Å, so either may be a shelf and no true minimum.", "top_above_the_reactants_eV": {"rev-vdW-DF2": 1.33, "r²SCAN+rVV10": 1.44, "optB88-vdW": 1.38, "RPBE": 1.45, "range": "0.12 eV, 9% of their mean size (0.11 eV without RPBE)"}, "reaction_energy_eV": {"rev-vdW-DF2": 0.64, "r²SCAN+rVV10": 0.67, "optB88-vdW": 0.67, "RPBE": 0.64, "range": "0.03 eV, 5% of their mean size (0.03 eV without RPBE)", "signs": "agree"}, "rates": {"about": "By transition-state theory, at kT/h over the highest in free energy of the top and the two sides, with no tunnelling, diffusion or count of equivalent paths. Where two fragments meet, a constant is per site, and is to be multiplied by both coverages. The adsorbate's atoms vibrate harmonically on a rigid slab, with imaginary modes and those under 50 cm⁻¹ raised to that, which understates the entropy of what is loosely bound.", "°C": [200, 300, 400], "forward": {"rev-vdW-DF2_zero_point_change_to_the_top_eV": -0.17, "rev-vdW-DF2_prefactor_over_the_top_at_300_°C_per_s": "6.0e+12", "log10_rate_constant_per_s": {"rev-vdW-DF2": [0.4, 2.6, 4.1], "r²SCAN+rVV10": [-0.8, 1.6, 3.3], "optB88-vdW": [-0.1, 2.2, 3.8], "RPBE": [-1.0, 1.5, 3.2], "range": [1.4, 1.1, 0.9], "range_without_RPBE": [1.2, 1.0, 0.8]}}, "backward": {"rev-vdW-DF2_zero_point_change_to_the_top_eV": -0.13, "rev-vdW-DF2_prefactor_over_the_top_at_300_°C_per_s": "4.2e+12", "log10_rate_constant_per_s": {"rev-vdW-DF2": [6.7, 7.7, 8.5], "r²SCAN+rVV10": [5.8, 7.0, 7.9], "optB88-vdW": [6.5, 7.6, 8.3], "RPBE": [5.3, 6.6, 7.5], "range": [1.4, 1.1, 1.0], "range_without_RPBE": [0.9, 0.7, 0.6]}}}, "in_rev-vdW-DF2": {"apart": {"NH2*": "N to 2 Al", "O*": "O to 2 Al and 1 Zr", "NH*": "N to 2 Al and 1 Zr", "OH*": "O to 2 Al"}, "along_the_path": {"before": {"eV_against_the_top_on_the_structures_mesh": -0.77, "parting_N1–H2_Å": 1.03, "forming_H2–O4_Å": 2.37, "bonded": "N to 2 Al; O to 2 Al and 1 Zr"}, "top": {"eV_against_the_top_on_the_structures_mesh": 0.0, "parting_N1–H2_Å": 1.42, "forming_H2–O4_Å": 1.17, "bonded": "N to 2 Al and 1 Zr; H to 1 Zr; O to 2 Al and 1 Zr"}, "after": {"eV_against_the_top_on_the_structures_mesh": -0.18, "parting_N1–H2_Å": 2.52, "forming_H2–O4_Å": 0.98, "bonded": "N to 2 Al and 1 Zr; O to 2 Al and 1 Zr"}}, "at_the_top": {"bonds_to_the_slab_Å": {"N1–Al(s)": [1.94, 1.94], "N1–Zr(s)": [2.62], "H2–Zr(s)": [2.34], "O4–Al(s)": [1.9, 1.9], "O4–Zr(s)": [2.44]}, "own_bonds_Å": {"N1–H3": 1.03, "H2–O4": 1.17}, "bader_charge_e": -2.54, "bader_charges_e": {"N1": -1.85, "H2": 0.53, "H3": 0.36, "O4": -1.59}, "work_function_eV": {"clean": 4.21, "with_it": 4.02}, "d_band_centre_of_the_bonded_atoms_when_clean_eV": 1.24, "largest_move_of_a_slab_atom_Å": 0.16, "wavenumbers_cm-1": "1006i 234 326 363 452 463 624 662 674 1220 1526 3335", "structure_Å": "N1 0.00 0.00 0.66; H2 1.01 -0.99 0.85; H3 -0.15 0.15 1.67; O4 1.84 -1.81 0.70; Zr(s) 1.07 -1.06 -1.48; Al(s) -1.61 -0.60 -0.24; Al(s) 0.57 1.62 -0.24; Al(s) 3.60 -1.52 0.06; Al(s) 1.58 -3.58 0.06"}}, "run_times": ["a search for a fragment's poses with the learned potential PET-MAD (87 atoms): 126 s on 16 vCPUs (Intel Xeon).", "a search for a step's saddles with the learned potential PET-MAD (88 atoms): 1,464 s on 16 vCPUs (Intel Xeon).", "rev-vdW-DF2 search for a saddle and its ends in our DFT code, with the learned potential PET-MAD choosing the steps (88 atoms): 511 s on 16 vCPUs (AMD EPYC).", "rev-vdW-DF2 relaxation of a slab in our DFT code (84 atoms): 34 s on 16 vCPUs (Intel Xeon).", "rev-vdW-DF2 single point on a slab in our DFT code, with a search for lower electronic states, 3 runs (84 to 88 atoms): 63 to 344 s each on 16 vCPUs (AMD EPYC, Intel Xeon).", "r²SCAN+rVV10 single point on a slab in our DFT code, with a search for lower electronic states, 2 runs (84 to 88 atoms): 99 to 120 s each on 16 vCPUs (AMD EPYC).", "optB88-vdW single point on a slab in our DFT code, with a search for lower electronic states, 2 runs (84 to 88 atoms): 43 to 56 s each on 16 vCPUs (AMD EPYC).", "RPBE single point on a slab in our DFT code, with a search for lower electronic states, 2 runs (84 to 88 atoms): 31 to 84 s each on 16 vCPUs (AMD EPYC, Intel Xeon).", "searches for saddles and their ends with a learned potential, and not DFT (88 atoms): 18 s on one shared H100.", "rev-vdW-DF2 force constants of an adsorbate by finite differences in our DFT code (88 atoms): 378 s on 16 vCPUs (AMD EPYC)."]}